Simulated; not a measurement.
{"formula": "BaHBr", "space_group": "P4/nmm", "property": "Raman spectrum", "method": {"name": "harmonic modes at Γ, from force constants by displacements in r²SCAN+rVV10, and Born charges and Raman tensors by perturbation theory in r²SCAN, with Placzek's formula for a powder's areas at 532 nm and 300 K, off resonance", "program": "The DFT code, with our own scripts for the modes, their symmetries and their areas", "known_error": "In our tests on 40 insulators, half of 110 measured Raman lines were met within 1.4%, and nine in ten within 7%; the line of largest area was the one that is measured strongest in 8 of 10 crystals (whose spectra we took from memory), and no efficiency was set against a measured one."}, "notes": ["Strongest means of largest area. Widths aren't calculated, and a narrow line may stand taller.", "Only a few kinds of bond are examined in naming a mode's motion, so it may also stretch others.", "The remaining notes are on the crystal's structure and ground state.", "The gap in r²SCAN+rVV10 is typically 20 to 30% too narrow, by our tests."], "caution": "Some of these results are doubtful; see the notes after them.", "structure": {"origin_choice": 2, "cell": {"a": 4.52, "c": 7.32}, "sites": [["Ba", "2c", 0.25, 0.25, 0.1943], ["H", "2a", 0.75, 0.25, 0], ["Br", "2c", 0.25, 0.25, 0.6568]], "relaxed_in": "r²SCAN+rVV10", "starting_structure": "a measured one from the Crystallography Open Database"}, "values": {"lines_allowed_by_symmetry": 6, "strongest_line_cm-1": 783, "strongest_line_percent_of_area": 45, "strongest_line_efficiency_1e-9_per_cm_per_sr": 160, "total_efficiency_1e-9_per_cm_per_sr": 350, "lines": [{"frequency_cm-1": 73, "symmetry": "Eg", "area_percent_of_strongest": 4, "kinetic_energy_and_motion": "Ba 62%, Br 38%"}, {"frequency_cm-1": 96, "symmetry": "A1g", "area_percent_of_strongest": 32, "kinetic_energy_and_motion": "Ba 51%, Br 49%"}, {"frequency_cm-1": 112, "symmetry": "A1g", "area_percent_of_strongest": 9, "kinetic_energy_and_motion": "Br 51%, Ba 49%"}, {"frequency_cm-1": 112, "symmetry": "Eg", "area_percent_of_strongest": 10, "kinetic_energy_and_motion": "Br 62%, Ba 38%"}, {"frequency_cm-1": 770, "symmetry": "B1g", "area_percent_of_strongest": 69, "kinetic_energy_and_motion": "H 100%; stretches Ba–H"}, {"frequency_cm-1": 783, "symmetry": "Eg", "area_percent_of_strongest": 100, "kinetic_energy_and_motion": "H 100%; stretches Ba–H"}], "optical_modes_by_where_symmetry_allows_them": {"Raman": "2A1g + B1g + 3Eg", "infrared": "2A2u + 2Eu"}, "mean_electronic_permittivity": 3.72}, "ground_state": {"method": "r²SCAN+rVV10", "program": "dft", "energy_above_hull_meV_per_atom": 0, "magnetic_order": "none"}, "notes_on_the_results": {"notes": ["The line at 770 cm⁻¹ is 69% as strong as the strongest, so the calculation's error could make them change places.", "A separate calculation of its harmonic spectrum, by frozen waves, found no imaginary mode at its own wavevectors."]}, "run_times": {"this_property": ["r²SCAN+rVV10 finite-difference Γ-point phonons with their ground state (6 atoms, 64 k-points): 23 s on 4 vCPUs (AMD EPYC 9R45).", "r²SCAN DFPT permittivity and Born charges with their ground state (6 atoms, 64 k-points, further k-points of its own for the field's response): 10 s on 4 vCPUs (AMD EPYC).", "r²SCAN DFPT Raman tensors and χ⁽²⁾ with their ground state (6 atoms, 48 k-points, 100-point k-mesh for the density and further k-points of its own for the field's response): 11 s on 16 vCPUs (AMD EPYC).", "Together these used 5.1 vCPU-minutes."]}}